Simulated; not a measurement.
{"property": "core-level binding energies and their shifts (XPS)", "surface": "bare Cu(111)", "species": "CH3 (methyl radical), adsorbed whole. Its C is bonded to 3 Cu of the surface, in a hollow with an atom of the next layer beneath it.", "structure_from": "r²SCAN+rVV10 in our DFT code relaxed it, after a search with a learned potential. It's the lowest structure found in which the adsorbate stays whole, and its reactions, which may lead lower, weren't searched for. In that functional it lies at -1.68 eV from the clean slab and the free adsorbate.", "series": ["Core levels after adsorption of CHx on bare Cu(111), changing the number of H", "Core levels after adsorption of the radicals CH3, NH2, OH and F on bare Cu(111), changing the element", "Core levels after adsorption of CH3 on the close-packed faces of bare metals, changing the metal", "Core levels after adsorption of CH3 on the metals, nitrides and oxides that meet in selective deposition, changing the surface"], "slab": "The slab was cut from the bulk crystal, with 4 atomic layers. The lowest 2 are held at the bulk's places. Here its cell has 64 Cu, C and 3 H in all, on 0.88 nm², which makes 1.14 of the added species per nm².", "definition": "A binding energy is the energy that takes one electron out of that atom's core shell, with the other electrons relaxed and the nuclei held, as in the main line of an X-ray photoelectron spectrum (XPS). It counts from the Fermi level. For a shift from a gas, the clean face's work function is added. A shift is this line less the other, so that a positive one is a higher binding energy. Its initial-state part is the change in the depth of the shell's Kohn–Sham level without a hole, and its final-state part is the rest, which is negative where the hole is better screened. Satellites, multiplets and vibrations are left out.", "method": "Plane-wave PAW DFT in VASP 6.6.1, in r²SCAN, RPBE and PBEsol, all on that one structure, with a cutoff of 450 eV, real-space projectors, Gaussian smearing of 0.15 eV, a shifted 4×4 mesh, and the Coulomb kernel cut off across the vacuum. The PAW files are Cu, C and H. Each energy is the difference of two self-consistent total energies, with and without the hole (ΔSCF). The hole is spherical and has no spin, and the rest of the core is frozen. The runs have no spin. The electron goes to the Fermi level. Our own classical correction, for a charge and its mirror image with the calculated dipole, takes out the repulsion of the hole's periodic images. Charges are Bader's, from critic2, and count the hole's own. They're only a rough guide to a shift, since a hole makes its atom's basin swell, and the border between two atoms of one element moves easily. So a species' gain of Bader electrons overstates what the hole draws from the slab, most of all where its atom is bonded to the surface. A bond here is a distance within about 0.4 Å of the sum of two covalent radii.", "scale": "The calculation gives only differences, so each functional is made to match one measured line of each element, which no shift depends on: C 1s at 290.84 eV in CH4 gas (as given by Wang and Chong, 2025); Cu 2p3/2 at 932.7 eV from the Fermi level in copper (as given by the X-Ray Data Booklet).", "known_errors": "Our lab check was on faces of metals, clean and with atoms or small molecules. r²SCAN missed 19 measured shifts of the substrate's own top atoms by 0.07 eV on average, or 20% of their mean size (RPBE by 0.06 eV and PBEsol by 0.06 eV), and by 0.1 at most, and had the right sign in 15 of the 15 of 0.2 eV or more. It missed 34 binding energies by 0.20 eV on average, or 0.05% (RPBE by 0.26 eV and PBEsol by 0.27 eV), and by 0.7 at most. In a change of those from one species or surface to another it missed by 0.29 eV, or 23% of the changes' mean size. That met our own marks. On the molecules by which we chose the PAW files, r²SCAN's shifts differed on average from those of all-electron PySCF, whose whole core relaxes, by 0.05 eV for C (1%; 10 molecules; 0.03 eV in the final-state part alone) and 0.09 eV for Cu (16%; 3 molecules; 0.10 eV in the final-state part alone). In tests on Al, Cu or Ru, a line moved by 0.02 eV on average and 0.07 at most with the holes twice as far apart, at the same coverage (6 holes, in PBEsol); by 0.01 eV on average and 0.02 at most with a finer k-mesh (6 holes, in PBEsol); by 0.04 eV on average and 0.14 at most with a cutoff of 600 eV and exact projectors (6 holes, in r²SCAN). At the top of a tall species the holes' distance moved one by 0.11 eV. No thicker slab of a metal was tested. No shift of a surface species from a free molecule was checked against measurements, and such a one also has the error of the face's vacuum level. The lines are for this coverage, and include the field of the species in the other cells. In three PBEsol tests outside metals, a quarter of the coverage moved a line by 0.14 to 0.37 eV, or 14 to 27% of the species' change to the vacuum level. A line also depends on its structure: bonds 0.02 Å shorter moved one molecule's Hf 4f by 0.22 eV.", "substrate": {"about": "Its own lines are of a hole in a supercell of 64 atoms of the bulk crystal, at the slab's calculated lattice. The scales' crystals have lattices of their own, so even a pure metal's line can differ a little from the one that sets its scale.", "binding_energy_eV": {"Cu 2p3/2": {"r²SCAN": 932.8, "RPBE": 932.81, "PBEsol": 932.81}}, "clean_face's_work_function_eV": {"r²SCAN": 4.85, "RPBE": 4.61, "PBEsol": 4.92}, "work_function_with_the_species_in_r²SCAN_eV": 4.48}, "lines": [{"line": "C 1s", "atom": "C1", "which_is": "C in CH3, bonded to 3 H, and to 3 Cu of the surface", "atoms_like_it_with_itself": 1, "bond_lengths_ang": {"H": [1.1, 1.1, 1.1], "surface Cu": [2.2, 2.2, 2.21]}, "height_over_the_clean_face's_outermost_heavy_atom_ang": 1.7, "binding_energy_eV": {"r²SCAN": 283.61, "RPBE": 283.72, "PBEsol": 283.75}, "shifts": [{"from": "free CH4's C bonded to 4 H", "eV": {"r²SCAN": -2.38, "RPBE": -2.51, "PBEsol": -2.16}, "initial-state_part_in_r²SCAN_eV": 1.75, "final-state_part_in_r²SCAN_eV": -4.13}], "in_r²SCAN": {"bader_charge_without_and_with_the_hole_e": [-0.39, -1.2], "species'_gain_of_bader_electrons_with_the_hole": 0.6, "correction_for_the_hole's_images_already_included_eV": -0.02}}, {"line": "Cu 2p3/2", "atom": "Cu2", "which_is": "surface Cu bonded to 9 Cu, and to C of the species", "atoms_like_it_with_itself": 3, "bond_lengths_ang": {"Cu": "2.49 to 2.55", "species C": [2.2]}, "height_over_the_clean_face's_outermost_heavy_atom_ang": 0.1, "binding_energy_eV": {"r²SCAN": 932.64, "RPBE": 932.65, "PBEsol": 932.66}, "shifts": [{"from": "the substrate's own line", "eV": {"r²SCAN": -0.16, "RPBE": -0.16, "PBEsol": -0.15}, "initial-state_part_in_r²SCAN_eV": -0.17, "final-state_part_in_r²SCAN_eV": 0.01}], "in_r²SCAN": {"bader_charge_without_and_with_the_hole_e": [0.12, 0.62], "correction_for_the_hole's_images_already_included_eV": 0.0}}], "agreement_of_the_functionals": {"shifts_whose_sign_they_agree_on": 2, "shifts_whose_sign_they_disagree_on": 0, "their_mean_span": "0.18 eV, or 14% of the shifts' mean size"}, "clean_face's_top_atoms'_binding_energies_in_r²SCAN_eV": ["Cu bonded to 9 Cu, 0.0 Å deep: 932.48", "Cu bonded to 12 Cu, 2.0 Å deep: 932.77"], "structure": {"about": "In Å, with z along the outward normal. The atoms with lines are numbered, and the rest of the species and the slab's nearest atoms follow.", "cell_ang": [[10.07, 0.0, 0.0], [-5.035, 8.721, 0.0], [0.0, 0.0, 19.0]], "atoms": ["C1 0.00 0.00 0.00", "Cu2 -1.24 -0.72 -1.67", "H -0.88 -0.51 0.43", "H 0.88 -0.51 0.43", "H 0.00 1.01 0.43", "Cu 1.25 -0.72 -1.67", "Cu 0.01 1.44 -1.67", "Cu -2.49 -0.01 -3.75", "Cu -1.25 -2.17 -3.75", "Cu -2.52 -2.91 -1.74", "Cu -3.78 -0.73 -1.74", "Cu 0.01 -0.01 -3.76", "Cu 0.00 -2.94 -1.75", "Cu -2.55 1.47 -1.75", "Cu 2.55 1.47 -1.75", "Cu -1.23 2.16 -3.75", "Cu 1.27 -2.17 -3.75", "Cu -3.76 -2.19 -3.76"]}, "run_times": ["the ground state of a slab in VASP, in PBEsol and then RPBE and then r²SCAN (68 atoms): 1,217 s on 16 vCPUs (AMD EPYC).", "a core hole of a slab in VASP, in PBEsol and then RPBE and then r²SCAN, 2 runs (68 atoms): 1,577 to 1,881 s each on 16 vCPUs (AMD EPYC)."]}